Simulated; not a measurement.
{"formula": "La3Al5O12", "space_group": "Ia-3d", "property": "electric field gradients and quadrupole couplings", "method": {"name": "r²SCAN", "program": "dft", "known_error": "In our tests on 74 crystals, 83 quadrupole couplings of various elements lay typically 10% from the measured ones, and within 25% four times in five, though small ones can be far off."}, "notes": ["The gradients are for atoms at rest. Vzz is the tensor's principal value of largest size. A coupling is the size of eQVzz/h, for the isotope's tabulated quadrupole moment Q (Stone, IAEA, INDC(NDS)-0833, 2021). A site's number counts its element's sites in the structure's order.", "The remaining notes are on the crystal's structure and ground state.", "The gap in r²SCAN is typically 20 to 30% too narrow, by our tests."], "structure": {"cell": {"a": 12.4}, "sites": [["La", "24c", 0.125, 0, 0.25], ["Al", "16a", 0, 0, 0], ["Al", "24d", 0.375, 0, 0.25], ["O", "96h", 0.0343, 0.0447, 0.6471]], "relaxed_in": "r²SCAN", "starting_structure": "a calculated one from the Materials Project"}, "values": {"sites": {"La": {"Vzz_1e21_V_per_m2": -17.1, "asymmetry": 0.2, "isotope": "139La", "quadrupole_coupling_size_MHz": 85.4, "highest_NQR_line_MHz": 18.2}, "Al1": {"Vzz_1e21_V_per_m2": 0.47, "asymmetry": 0.0, "Vzz_axis": "along ⟨111⟩", "isotope": "27Al", "quadrupole_coupling_size_MHz": 1.66, "highest_NQR_line_MHz": 0.497}, "Al2": {"Vzz_1e21_V_per_m2": -1.08, "asymmetry": 0.0, "Vzz_axis": "along ⟨100⟩", "isotope": "27Al", "quadrupole_coupling_size_MHz": 3.83, "highest_NQR_line_MHz": 1.15}, "O": {"Vzz_1e21_V_per_m2": 4.15, "asymmetry": 0.67, "isotope": "17O", "quadrupole_coupling_size_MHz": 2.57, "highest_NQR_line_MHz": 0.718}}}, "ground_state": {"method": "r²SCAN", "program": "dft", "energy_above_hull_meV_per_atom": 70, "magnetic_order": "none"}, "notes_on_the_results": {"notes": ["By Löwdin's projections, Al1's p orbital along the axis of Vzz holds 0.43 electrons, and the two across it 0.42 each on average; Al2's p orbital along the axis of Vzz holds 0.44 electrons, and the two across it 0.40 each on average. These counts move charge from anions to cations, so they compare only between sites with like neighbours, and to about 0.03 electron. In our tests an imbalance of under 0.2 electron followed the gradient poorly."]}, "run_times": {"this_property": ["r²SCAN single point with electric field gradients (80 atoms, 4×4×4 k-mesh): 17 s on 16 vCPUs (AMD EPYC).", "r²SCAN single point (80 atoms, 4×4×4 k-mesh): 31 s on 16 vCPUs (AMD EPYC).", "Together these used 13 vCPU-minutes."]}}